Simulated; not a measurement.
{"formula": "V2NiCu", "space_group": "P4/mmm", "property": "magnetic ground state among collinear orders", "method": {"name": "r²SCAN", "program": "dft", "known_error": "On metals of V to Ni other than oxides and halides in our tests, it told rightly whether a magnet has a net moment or is an antiferromagnet in 82 of 96, made strong magnets' net moments 14% too large on average, and gave moments to 13 of 22 that have no magnetic order. Its competing phases and elements may have used any of our builds. Put on one zero, their energies agreed within 0.13 meV per atom in nine of ten, but about one magnetic run in fifty ended in another state."}, "notes": ["The moments are spins alone, and a site's is that within a sphere whose radius is about 0.4 of its atom's shortest bond.", "Plain r²SCAN's moments in the antiferromagnetic metals that we tested were about right where the measured ones are large, but 1 to 2 μB too high where those are about 2 μB or less. Plain r²SCAN also gives moments, small or large, to many metals that have no magnetic order."], "caution": "Some of these results are doubtful; see the notes after them.", "values": {"magnetic_order": "antiferromagnetic", "kind_of_order_is_decided_in_this_method": true, "net_moment_μB_per_formula_unit": 0.0, "site_moments_μB": {"V": [0.86, -0.86]}, "list_of_orders": [{"order": "the ground state's order (spins opposed in all of the V–V pairs at 2.50 Å, none at 3.68 Å and none at 3.94 Å)", "energy_meV_per_magnetic_atom": -16.4}, {"order": "spins opposed in all of the V–V pairs at 2.50 Å, none at 3.68 Å and all at 3.94 Å (0.6 μB on V)", "energy_meV_per_magnetic_atom": -9.1}, {"order": "spins opposed in all of the V–V pairs at 2.50 Å, all at 3.68 Å and all at 3.94 Å (0.5 μB on V)", "energy_meV_per_magnetic_atom": -8.9}, {"order": "spins opposed in all of the V–V pairs at 2.50 Å, all at 3.68 Å and none at 3.94 Å (0.5 μB on V)", "energy_meV_per_magnetic_atom": -6.1}, {"order": "no moments", "energy_meV_per_magnetic_atom": 0}]}, "structure": {"cell": {"a": 2.531, "c": 7.558}, "sites": [["V", "2g", 0, 0, 0.2417], ["Ni", "1c", 0.5, 0.5, 0], ["Cu", "1d", 0.5, 0.5, 0.5]], "relaxed_in": "r²SCAN", "starting_structure": "a calculated one from the Alexandria database"}, "ground_state": {"method": "r²SCAN", "program": "dft", "energy_above_hull_meV_per_atom": 95}, "notes_on_the_results": {"notes": ["By their coarse meshes of k-points, the list's energies can be several meV off.", "Spins are opposed in all of the V–V pairs at 2.53 Å and in none at 3.58 Å. The spins form alternating (110) layers, 1.8 Å apart.", "This is the lowest state found from 14 collinear starts. The list's distances and energies, per V, are from rougher runs with fewer k-points, on the structure relaxed from parallel spins. With the two compared states relaxed and with the full k-points, this state lies 18.4 meV per V below the state without moments."]}}